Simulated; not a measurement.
{"formula": "Sc6Al2CO", "space_group": "Fm-3m", "property": "relaxed structure and formation energy", "method": {"name": "r²SCAN", "program": "dft", "known_error": "On alloys and other crystals with few anions or none in our tests, it missed measured formation enthalpies by 0.05 eV per atom and volumes by 1.5% on average. Its competing phases and elements may have used one too. Put on one zero, their energies agreed within 0.13 meV per atom in nine of ten, but about one magnetic run in fifty ended in another state."}, "notes": ["A learned potential took the relaxation's first steps, and DFT finished it. No distortion of lower symmetry was looked for, except any that an order of spins or orbitals brings, so the crystal may be unstable against one.", "The hull is built from a list of measured and predicted phases of these elements, in the same method. Most of those were relaxed by a learned potential and then loosely by DFT, which in a few left the potential's cell as it was.", "In our tests the cohesive energies of 22 transition metals missed by 0.4 eV per atom on average, and a compound carries its elements' errors in proportion.", "The states at the Fermi level are averaged over about 0.1 eV.", "Our list of phases has no other structure of this formula, so none was compared."], "structure": {"cell": {"a": 8.868}, "sites": [["Sc", "24e", 0.2491, 0, 0], ["Al", "8c", 0.25, 0.25, 0.25], ["C", "4a", 0, 0, 0], ["O", "4b", 0.5, 0.5, 0.5]], "relaxed_in": "r²SCAN", "before_relaxation": {"source": "a calculated one from the Alexandria database", "space_group": "Fm-3m", "cell": {"a": 8.9}, "sites": [["Sc", "24e", 0.2488, 0, 0], ["Al", "8c", 0.25, 0.25, 0.25], ["C", "4a", 0, 0, 0], ["O", "4b", 0.5, 0.5, 0.5]]}}, "values": {"formation_energy_eV_per_atom": -1.166, "energy_above_hull_meV_per_atom": 0, "cohesive_energy_eV_per_atom": 5.35, "band_gap_eV": 0.0, "states_at_fermi_level_per_eV_per_atom": 0.49, "unenhanced_sommerfeld_coefficient_mJ_per_K2_per_mol_of_atoms": 1.15, "density_g_per_cm3": 3.35, "volume_Å3_per_atom": 17.44, "magnetic_order": "none", "dimensions_of_bonding": 3, "is_polar": false, "nearest_neighbours_Å": {"Sc–C": 2.21, "Sc–O": 2.23, "Sc–Al": 3.14}, "neighbours": {"Sc": "1 C at 2.21 Å, 1 O at 2.23 Å (C–Sc–O 180°), 8 Sc (4 at 3.12 and 4 at 3.15 Å) and 4 Al at 3.14 Å", "Al": "12 Sc at 3.14 Å [cuboctahedron]", "C": "6 Sc at 2.21 Å [CSc₆ octahedron]", "O": "6 Sc at 2.23 Å [OSc₆ octahedron]"}, "lowest_mixture_of_other_formulas": [{"formula": "Sc3AlC", "space_group": "Pm-3m", "share_of_atoms": 0.5, "formation_energy_eV_per_atom": -0.695, "structure_is_from": "the Materials Project"}, {"formula": "Sc3AlO", "space_group": "Pm-3m", "share_of_atoms": 0.5, "formation_energy_eV_per_atom": -1.565, "structure_is_from": "OQMD"}], "energy_above_that_mixture_meV_per_atom": -36}, "notes_on_the_results": {"notes": ["The formation energy is relative to hcp Sc (ferromagnetic in r²SCAN, unlike the real metal; the moments lower it by about 40 meV per atom), fcc Al, graphite and O₂ molecules.", "The relaxed crystal is itself among the listed phases, one from Alexandria.", "No lower state came from starting with parallel or opposed spins. The first, coarse run had moments, which died in the relaxation."]}, "run_times": {"relaxation_and_ground_state": ["The learned potential PET-MAD, first guess at the structure, which DFT may not use (10 atoms): 11 s on 4 vCPUs (AMD EPYC).", "r²SCAN single point, 8 runs (10 atoms): from 8 s (6×6×6 k-mesh, light settings) to 18 s (6×6×6 k-mesh, spin-polarised, light settings) on 4 vCPUs (AMD EPYC), summing to 90 s.", "r²SCAN single point, 3 runs (20 atoms, 108 k-points, spin-polarised, light settings): 9 to 14 s each on 16 vCPUs (AMD EPYC), summing to 34 s.", "r²SCAN relaxation, 2 runs (10 atoms, 6×6×6 k-mesh, spin-polarised, 4 steps): 11 to 16 s each on 16 vCPUs (AMD EPYC).", "r²SCAN single point with band energies (10 atoms, 7×7×7 k-mesh, bands at 68 k-points): 18 s on 4 vCPUs (AMD EPYC).", "Together these used 24 vCPU-minutes."]}}